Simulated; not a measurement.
{"formula": "MgZrIr2", "space_group": "P4/mmm", "property": "relaxed structure and formation energy", "method": {"name": "r²SCAN", "program": "our DFT code", "known_error": "On alloys and other crystals with few anions or none in our tests, it missed measured formation enthalpies by 0.05 eV per atom and volumes by 1.5% on average. Its competing phases and elements may have used any of our builds. Put on one zero, their energies agreed within 0.13 meV per atom in nine of ten, but about one magnetic run in fifty ended in another state."}, "notes": ["A learned potential took the relaxation's first steps, and DFT finished it. No distortion of lower symmetry was looked for, except any that an order of spins or orbitals brings, so the crystal may be unstable against one.", "The values with spin–orbit coupling rest on a further run, with no atom moved. All the others leave it out. In our tests on six compounds, our DFT code and VASP differed by 0.01 eV per atom on average in the coupling's effect on the formation energy.", "The hull is built from a list of measured and predicted phases of these elements, in the same method. Most of those were relaxed by a learned potential and then loosely by DFT, which in a few left the potential's cell as it was.", "In our tests the cohesive energies of 22 transition metals missed by 0.4 eV per atom on average, and a compound carries its elements' errors in proportion.", "The states at the Fermi level are averaged over about 0.1 eV.", "The formation energy is relative to hcp Mg, ω-Zr (lower in r²SCAN than its usual form) and fcc Ir."], "values": {"formation_energy_eV_per_atom": -0.8, "energy_above_hull_meV_per_atom": 38, "cohesive_energy_eV_per_atom": 6.21, "band_gap_eV": 0.0, "states_at_fermi_level_per_eV_per_atom": 0.17, "unenhanced_sommerfeld_coefficient_mJ_per_K2_per_mol_of_atoms": 0.4, "density_g_per_cm3": 12.78, "volume_Å3_per_atom": 16.24, "magnetic_order": "none", "formation_energy_with_spin_orbit_eV_per_atom": -0.779, "band_gap_with_spin_orbit_eV": 0.0, "states_at_fermi_level_with_spin_orbit_per_eV_per_atom": 0.17, "dimensions_of_bonding": 3, "is_polar": false, "nearest_neighbours_Å": {"Mg–Ir": 2.77, "Zr–Ir": 2.77}, "neighbours": {"Mg": "8 Ir at 2.77 Å and 4 Zr at 3.11 Å", "Zr": "8 Ir at 2.77 Å, 4 Mg at 3.11 Å and 2 Zr at 3.35 Å", "Ir": "4 Mg at 2.77 Å, 4 Zr at 2.77 Å and 4 Ir at 3.11 Å"}, "shortest_distances_of_other_pairs_Å": {"Mg–Mg": 3.35}, "lowest_mixture_of_other_formulas": [{"formula": "Mg2ZrIr3", "space_group": "Cmmm", "share_of_atoms": 0.75, "formation_energy_eV_per_atom": -0.694, "structure_is_from": "Alexandria"}, {"formula": "ZrIr", "space_group": "Cmcm", "share_of_atoms": 0.25, "formation_energy_eV_per_atom": -0.972, "structure_is_from": "the Materials Project"}], "energy_above_that_mixture_meV_per_atom": -37}, "structure": {"cell": {"a": 4.405, "c": 3.349}, "sites": [["Mg", "1a", 0, 0, 0], ["Zr", "1c", 0.5, 0.5, 0], ["Ir", "2e", 0, 0.5, 0.5]], "relaxed_in": "r²SCAN", "before_relaxation": {"source": "a calculated one from the Open Quantum Materials Database", "space_group": "P4/mmm", "cell": {"a": 4.409, "c": 3.415}, "sites": [["Mg", "1a", 0, 0, 0], ["Zr", "1c", 0.5, 0.5, 0], ["Ir", "2e", 0, 0.5, 0.5]]}}, "notes_on_the_results": {"notes": ["The crystal lies 38 meV per atom above another structure of this formula, one from the Materials Project in space group Fm-3m. That structure has a formation energy of −0.839 eV per atom and 16.3 Å³ per atom, and is listed with 4 atoms in its primitive cell. On its own mesh of k-points, that structure's gap is zero in r²SCAN.", "No lower state came from starting with parallel spins.", "Its electrons could fill whole bands, but these overlap the next by at least 1.01 eV."]}, "run_times": {"relaxation_and_ground_state": ["The learned potential PET-MAD, first guess at the structure, which DFT may not use (4 atoms): 9 s on 4 vCPUs (AMD EPYC).", "Our DFT code, r²SCAN single point, 4 runs (4 atoms): from 4 s to 8 s (both of those: 448 k-points, spin-polarised, light settings) on 4 vCPUs, summing to 24 s.", "Our DFT code, r²SCAN relaxation (4 atoms, 588 k-points, 6 steps): 8 s on 4 vCPUs (Intel Xeon).", "Our DFT code, r²SCAN relaxation (4 atoms, 3,146 k-points, 6 steps): 12 s on 16 vCPUs (Intel Xeon).", "Our DFT code, r²SCAN single point with band energies (4 atoms, 686 k-points, bands at 312 k-points): 6 s on 4 vCPUs (AMD EPYC).", "Our DFT code, r²SCAN single point with density of states (4 atoms, 2,873 k-points): 10 s on 4 vCPUs (AMD EPYC).", "Our DFT code, r²SCAN+SOC single point with density of states (4 atoms, 2,873 k-points): 10 s on 16 vCPUs (AMD EPYC).", "Together these used 9.7 vCPU-minutes."]}}